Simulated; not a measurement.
{"formula": "LiSrLa7Co2O16", "space_group": "P1", "property": "orbital make-up of the electronic states", "method": {"name": "r²SCAN+U (U = 2.3 eV on Co), with Löwdin's projections of the states", "program": "our DFT code", "known_error": "In our tests on eleven compounds of Cr to Ni, VASP's U, which acts on other orbitals than our DFT code's, gave the d states 1 to 9 points more of the valence edge, in one made the lowest empty state another band's, and moved the d states' centre up by up to 0.4 eV and the anion's p down by up to 0.6 in the five where those were compared, while another choice of orbitals often changes a share by 10 to 60% of itself."}, "notes": ["Our DFT code projects the states on free atoms' orbitals, made orthogonal by Löwdin's method, and our own script averages over energy, so counts and shares are approximate.", "A shell's centre is the mean energy of the middle 80% of its filled states, over all its element's atoms, and its marks are the means around their 10% and 90% points. Its count includes its share of the bonds, so a formally empty shell has one too.", "What a shell has below the lowest energy that is counted, as in the 2s bands of N, O and F, is left out, so its count can be short.", "Energies are from the valence-band top, and states are counted down to −12 eV. A shell may have gaps between its marks, so its centre is a mean and needn't be a level. Weight in a distant band can pull a mark far out, and the centre too.", "The U lowers the filled states of the shell that it acts on and raises the empty ones, so these figures depend on its size.", "The shares of the highest filled and the lowest empty state are means over any states that are degenerate with them. Those within 0.3 eV can differ, since a flatter band nearby can outweigh that state.", "The rest of the states lies in shells that aren't named, such as most elements' outer s, or in no orbital, as between the atoms. Most metals' empty p shells aren't projected on, so their neighbours' counts and shares take in part of that weight.", "The empty d shell of Sr is projected on for the shares, and not for the counts.", "The d shells of Sr and La are wide enough to take in part of the neighbours' states, so their weight in the filled states can be too high.", "The f shell of La is empty in the free atom, so its count is mixed in from other states, and its weight in the filled states depends much on the projection.", "The remaining notes are on the crystal's structure and ground state.", "In our tests on oxides, the gap in r²SCAN with a U missed measured ones by 0.5 eV on average, and was about as often too wide as too narrow.", "r²SCAN+U can choose the wrong magnetic order, or give one to a crystal that really has none."], "caution": "The crystal's structure or ground state is in some doubt; see the notes after the results.", "values": {"filled_shells": {"La 5d": {"electrons_per_atom": 1.2, "centre_eV": -2.36, "lower_mark_eV": -4.2, "upper_mark_eV": -1.0}, "La 4f": {"electrons_per_atom": 0.2, "centre_eV": -1.53, "lower_mark_eV": -3.5, "upper_mark_eV": -0.5}, "Co 3d": {"electrons_per_atom": 6.9, "centre_eV": -3.52, "lower_mark_eV": -5.4, "upper_mark_eV": -0.7}, "O 2p": {"electrons_per_atom": 4.8, "centre_eV": -1.97, "lower_mark_eV": -4.2, "upper_mark_eV": -0.6}}, "shares_within_0.3_eV_of_the_valence_band_top_percent": {"O 2p": 84, "Co 3d": 7, "La 5d": 3, "La 4f": 2, "the rest": 4}, "shares_within_0.3_eV_of_the_conduction_band_bottom_percent": {"Co 3d": 61, "O 2p": 31, "La 5d": 3, "La 4f": 1, "the rest": 3}, "shares_of_the_highest_filled_state_percent": {"O 2p": 83, "Co 3d": 9, "La 5d": 3, "La 4f": 2, "the rest": 4}, "shares_of_the_lowest_empty_state_percent": {"Co 3d": 60, "O 2p": 31, "La 5d": 4, "La 4f": 1, "the rest": 4}}, "structure": {"cell": {"a": 6.879, "b": 7.55, "c": 7.552, "alpha": 90.71, "beta": 105.67, "gamma": 105.75}, "sites": [["Li", "1a", -0.0162, -0.0041, -0.0039], ["Sr", "1a", 0.7276, 0.1781, 0.6867], ["La", "1a", 0.2678, 0.3265, 0.8054], ["La", "1a", 0.2715, 0.3221, 0.3221], ["La", "1a", 0.2783, 0.8232, 0.3175], ["La", "1a", 0.2843, 0.8153, 0.8188], ["La", "1a", 0.7308, 0.1885, 0.1928], ["La", "1a", 0.7307, 0.6762, 0.1877], ["La", "1a", 0.7407, 0.6742, 0.6784], ["Co", "1a", 0.0053, 0.9992, 0.5035], ["Co", "1a", 0.0059, 0.4999, 0.0026], ["O", "1a", 0.0112, 0.5083, 0.2449], ["O", "1a", 0.0002, 0.9964, 0.2587], ["O", "1a", 0.0139, 0.7605, 0.498], ["O", "1a", 0, 0.2388, 0.5035], ["O", "1a", 0.0125, 0.2593, 0.0046], ["O", "1a", 0.0046, 0.7428, 0.004], ["O", "1a", 0.0146, 0.0009, 0.748], ["O", "1a", 0.0057, 0.4985, 0.7618], ["O", "1a", 0.3197, 0.0821, 0.5777], ["O", "1a", 0.3237, 0.5839, 0.078], ["O", "1a", 0.3702, 0.0724, 0.1155], ["O", "1a", 0.3826, 0.5763, 0.6129], ["O", "1a", 0.6267, 0.4286, 0.3828], ["O", "1a", 0.6453, 0.907, 0.918], ["O", "1a", 0.6826, 0.9099, 0.4237], ["O", "1a", 0.6851, 0.4192, 0.9304]], "relaxed_in": "r²SCAN+U (U = 2.3 eV on Co)", "starting_structure": "a calculated one from the Materials Project"}, "ground_state": {"method": "r²SCAN+U", "program": "our DFT code", "energy_above_hull_meV_per_atom": 22, "magnetic_order": "ferrimagnetic"}, "notes_on_the_results": {"notes": ["The remaining notes are on the crystal's structure and ground state.", "Its opposed Co moments are equal, as in an antiferromagnet, and it counts as ferrimagnetic only because no symmetry relates their sites.", "The electrons with a U may settle in several states, and this is the lowest that a search found in this cell."]}, "run_times": {"this_property": ["Our DFT code, r²SCAN+U single point with density of states, 2 runs (27 atoms, 4×4×4 k-mesh, 576-point k-mesh for the density of states, spin-polarised): 18 to 19 min each on 16 vCPUs (Intel Xeon).", "Of these, the runs added for the analysis of the shells (methods run: r²SCAN+U) used 4.7 vCPU-hours.", "Of these, the runs added for the analysis of the band edges (methods run: r²SCAN+U) used 5.0 vCPU-hours.", "A calculation may also rest on runs that weren't added for it."]}}